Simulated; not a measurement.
{"formula": "ZrNi5", "space_group": "F-43m", "property": "sound speeds, the Debye temperature, and rough estimates of the thermal conductivity", "method": {"name": "Christoffel's equation for sound, starting from the crystal as relaxed in PBEsol", "program": "dft", "run_in": "PBEsol", "by_quantity": ["Debye temperature, longitudinal speed of sound, transverse speed of sound: PBEsol, from the elastic constants"], "in_general": "The elastic constants, from strained cells in the ground state's own method, give the speeds and the Debye temperature. Cahill's model gives the conductivity of a glass, and Slack's formula a rough one for the crystal, with no scattering calculated and the anharmonicity guessed from Poisson's ratio. In our test on 51 measured crystals, with r²SCAN's elastic constants, Slack's was typically off by a factor of 2.6, either way. The ground state's own program gives the stresses. Our own scripts fit the elastic constants to them, and apply the published formulas."}, "values": {"longitudinal_sound_speed_of_a_polycrystal_in_km/s": 6.18, "shear_sound_speed_of_a_polycrystal_in_km/s": 3.31, "Debye_mean_of_the_sound_speeds_in_km/s": 3.7, "highest_sound_speed_in_any_direction_in_km/s": 6.27, "lowest_sound_speed_in_any_direction_in_km/s": 3.13, "acoustic_impedance_of_a_polycrystal_in_MRayl": 54.7, "Debye_temperature_from_the_elastic_constants_in_K": 481, "least_lattice_thermal_conductivity_at_300_K_by_Cahill's_model_in_W/(m_K)": 1.14, "lattice_thermal_conductivity_at_300_K_by_Slack's_formula_in_W/(m_K)": null}, "structure": {"cell": {"a": 6.607}, "sites": [["Zr", "4a", 0, 0, 0], ["Ni", "4c", 0.25, 0.25, 0.25], ["Ni", "16e", 0.6239, 0.6239, 0.6239]], "relaxed_in": "PBEsol", "starting_structure": "a calculated one from the Materials Project"}, "notes_on_the_results": {"notes": ["Sound, from the elastic constants by the DFT code's PBEsol: in a polycrystal 6.18 km/s lengthwise and 3.31 in shear, from a bulk modulus of 208 GPa, a shear modulus of 97.2 GPa and a density of 8.86 g/cm³. Its acoustic impedance is 54.7 MRayl.", "The three waves' speeds in km/s are 6.05, 3.44 and 3.44 along a. Over all directions they range from 3.13 to 6.27.", "Debye temperature: 481 K, from a mean speed of 3.70 km/s, which is over the single crystal's directions and weights the slowest waves most.", "Cahill's model gives 1.14 W/(m K) at 300 K for the conductivity that its lattice would have as a glass, which is roughly the least that it could have.", "In PBEsol it is a metal, whose electrons carry and scatter heat, so Slack's estimate is left out."]}, "run_times": {"this_calculation": ["PBEsol relaxation in a fixed cell for the elastic constants, 3 runs (6 atoms, 15×15×15 k-mesh, spin-polarised): from 13 s (2 steps) to 5.0 min (4 steps) on 16 vCPUs, summing to 10 min."]}}